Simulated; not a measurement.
{"formula": "BaIr2Sn2", "space_group": "I4/mmm", "property": "Mössbauer parameters", "of": {"nucleus": "119Sn"}, "method": {"name": "r²SCAN", "program": "dft", "known_error": "In our tests its isomer shifts missed 27 measured ones by 0.12 mm/s on average, and its splittings were typically a quarter off, and too large for tin(II)."}, "notes": ["The parameters are for atoms at rest. Velocities are for the γ ray of 23.87 keV. The splitting has the sign of eQVzz, for the excited level's tabulated quadrupole moment Q of −132 mb (Stone, IAEA, INDC(NDS)-0833, 2021).", "The isomer shift is against CaSnO₃ or SnO₂, from the density at the nucleus by a straight line that is fitted to the measured shifts of 27 sites. How well it ranks similar crystals hasn't been tested.", "Spin–orbit coupling is left out, which can move the gradients at and beside Ir and Sn. In our tests it moved some heavy elements' by next to nothing, and Bi's in Bi₂Se₃ by over half."], "caution": "The crystal's structure or ground state is in some doubt; see the notes after the results.", "structure": {"cell": {"a": 4.614, "c": 10.944}, "sites": [["Ba", "2a", 0, 0, 0], ["Ir", "4e", 0, 0, 0.3857], ["Sn", "4d", 0, 0.5, 0.25]], "relaxed_in": "r²SCAN", "starting_structure": "a calculated one from the Open Quantum Materials Database"}, "values": {"sites": {"Sn": {"isomer_shift_mm_per_s": 1.71, "quadrupole_splitting_mm_per_s": 0.39, "Vzz_1e21_V_per_m2": -4.69, "asymmetry": 0, "Vzz_axis": "along c"}}}, "ground_state": {"method": "r²SCAN", "program": "dft", "energy_above_hull_meV_per_atom": 75, "magnetic_order": "none"}, "notes_on_the_results": {"notes": ["By Löwdin's projections, Sn's valence shell holds 1.35 s and 2.61 p electrons, of which the p orbital along the axis of Vzz holds 0.93 electrons, and the two across it 0.84 each on average. These counts move charge from anions to cations, so they compare only between sites with like neighbours, and to about 0.03 electron. In our tests an imbalance of under 0.2 electron followed the gradient poorly. In a few test crystals an s electron was worth about +3.6 mm/s of shift, and a p electron −0.4.", "The remaining notes are on the crystal's structure and ground state.", "Another structure of this formula, one from OQMD in space group P4/nmm, lies 61 meV per atom below the crystal."]}, "run_times": {"this_property": ["r²SCAN single point with electric field gradients (5 atoms, 3,888 k-points): 11 s on 16 vCPUs (Intel Xeon).", "r²SCAN single point with electric field gradients (5 atoms, 1,600 k-points): 22 s on 4 vCPUs (Intel Xeon).", "r²SCAN single point (5 atoms, 864 k-points): 22 s on 4 vCPUs (Intel Xeon).", "Together these used 5.9 vCPU-minutes."]}}